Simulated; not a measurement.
{"series": "Capture at the levels of Ag_Al in α-Al₂O₃", "what_changes": "the charge", "about": "These values are gathered from the members' own records, and the series may have further members that aren't given here. A pair of members is compared in the methods that have both. The methods disagree on it if two put it in opposite orders, each by more than any stated margin, and it's otherwise too close to tell if one is within that margin. Signs are counted likewise. A percentage is null where the mean size is within the margin. Agreement between methods doesn't show that they're right.", "quantities": [{"quantity": "the level above the valence band, in eV", "methods_and_checks": ["DFT, in supercells of 120 to 224 sites, with the screened hybrid HSE06, r²SCAN with 1/ε∞ of exact exchange (DD-r²SCAN), the middle-range hybrid HISS and plain r²SCAN. Each has its own band edges and its own curves, along the line between the two charges' minima. A small v is a vacancy. HSE06's levels passed their lab check, missing 55 measured ones, mostly in Si, Ge and GaN, by 0.13 eV on average (10% of the gap), while HISS's and r²SCAN's failed it. HSE06's differences within a host missed by 0.14 eV, nearly their own mean size, its only three in oxides were about 0.4 eV too shallow, and no gate oxide or silicon nitride was checked."], "members": [{"member": "(+2/+1)", "note": "Its own record has further notes.", "HSE06": 0.77, "DD-r²SCAN": 1.47, "HISS": 1.07, "r²SCAN": 0.32}, {"member": "(+1/0)", "HSE06": 1.39, "HISS": 1.67, "r²SCAN": 0.92}, {"member": "(0/-1)", "note": "Its own record has further notes.", "HSE06": 2.9, "DD-r²SCAN": 3.75, "HISS": 3.26, "r²SCAN": 2.4}, {"member": "(-1/-2)", "HSE06": 3.72, "DD-r²SCAN": 4.67, "HISS": 4.27, "r²SCAN": 3.12}]}, {"quantity": "the mean of the two charges' relaxation energies, in eV", "methods_and_checks": ["DFT, in supercells of 120 to 224 sites, with the screened hybrid HSE06, r²SCAN with 1/ε∞ of exact exchange (DD-r²SCAN), the middle-range hybrid HISS and plain r²SCAN. Each has its own band edges and its own curves, along the line between the two charges' minima. A small v is a vacancy. These missed their lab check: 20 in HSE06, mostly in GaN, were too large by 0.17 eV on average (53% of their mean), as an offset and not a factor, though changes within a host were good to 28%."], "members": [{"member": "(+2/+1)", "note": "Its own record has further notes.", "HSE06": 1.03, "DD-r²SCAN": 1.15, "HISS": 1.17, "r²SCAN": 0.82}, {"member": "(+1/0)", "HSE06": 1.08, "DD-r²SCAN": 1.18, "HISS": 1.21, "r²SCAN": 0.92}, {"member": "(0/-1)", "note": "Its own record has further notes.", "HSE06": 1.16, "DD-r²SCAN": 1.26, "HISS": 1.27, "r²SCAN": 1.08}, {"member": "(-1/-2)", "HSE06": 1.49, "DD-r²SCAN": 1.59, "HISS": 1.61, "r²SCAN": 1.36}], "agreement": {"margin": 0.03, "all methods": {"on_each_member's_sign": {"agree": 4, "disagree": 0}, "on_each_pair's_order": {"agree": 5, "disagree": 0}}, "DD-r²SCAN against HSE06": {"on_each_member's_sign": {"agree": 4, "disagree": 0}, "on_each_pair's_order": {"agree": 5, "disagree": 0}, "mean_difference": 0.105, "mean_absolute_difference_as_percent_of_the_mean_size": 8.8, "mean_absolute_difference_in_changes_between_members_as_percent_of_their_mean_size": 4.1}, "HISS against HSE06": {"on_each_member's_sign": {"agree": 4, "disagree": 0}, "on_each_pair's_order": {"agree": 6, "disagree": 0}, "mean_difference": 0.125, "mean_absolute_difference_as_percent_of_the_mean_size": 10.5, "mean_absolute_difference_in_changes_between_members_as_percent_of_their_mean_size": 6.8}, "r²SCAN against HSE06": {"on_each_member's_sign": {"agree": 4, "disagree": 0}, "on_each_pair's_order": {"agree": 6, "disagree": 0}, "mean_difference": -0.145, "mean_absolute_difference_as_percent_of_the_mean_size": 12.2, "mean_absolute_difference_in_changes_between_members_as_percent_of_their_mean_size": 28.8}}}, {"quantity": "the classical barrier to capturing a hole, in eV, where the level is in the gap and the curves give one under 2.5", "methods_and_checks": ["DFT, in supercells of 120 to 224 sites, with the screened hybrid HSE06, r²SCAN with 1/ε∞ of exact exchange (DD-r²SCAN), the middle-range hybrid HISS and plain r²SCAN. Each has its own band edges and its own curves, along the line between the two charges' minima. A small v is a vacancy. These missed their lab check: half of 16 in HSE06 were 0.12 to 2.3 eV where the measured activation energy is under 0.09, so a high one doesn't show that the real capture is slow."], "members": [{"member": "(+2/+1)", "note": "Its own record has further notes.", "HSE06": 0.01, "DD-r²SCAN": 0.04, "HISS": 0.0, "r²SCAN": 0.07}, {"member": "(+1/0)", "note": "HSE06's, DD-r²SCAN's, HISS's and r²SCAN's rest on an extended curve.", "HSE06": 0.05, "HISS": 0.08, "r²SCAN": 0.0}, {"member": "(0/-1)", "note": "Its own record has further notes."}, {"member": "(-1/-2)", "note": "HSE06's, DD-r²SCAN's, HISS's and r²SCAN's rest on an extended curve."}]}]}